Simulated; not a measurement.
{"formula": "Tl3BBr6", "space_group": "Cmc2_1", "property": "orbital make-up of the electronic states", "method": {"name": "r²SCAN+rVV10, with Löwdin's projections of the states", "program": "our DFT code", "known_error": "In our tests on 61 crystals, our DFT code and VASP agreed within 0.05 eV on a centre and 1 point on a share nine times in ten, but another choice of orbitals often changes a share by 10 to 60% of itself, and typically moves a centre by 0.1 eV, or by 0.3 for an early metal's d and 0.7 for a metal's p."}, "notes": ["Our DFT code projects the states on free atoms' orbitals, made orthogonal by Löwdin's method, and our own script averages over energy, so counts and shares are approximate.", "A shell's centre is the mean energy of the middle 80% of its filled states, over all its element's atoms, and its marks are the means around their 10% and 90% points. Its count includes its share of the bonds, so a formally empty shell has one too.", "Energies are from the valence-band top, and states are counted down to −17 eV. A shell may have gaps between its marks, so its centre is a mean and needn't be a level. Weight in a distant band can pull a mark far out, and the centre too.", "The shares of the highest filled and the lowest empty state are means over any states that are degenerate with them. Those within 0.3 eV can differ, since a flatter band nearby can outweigh that state.", "The rest of the states lies in shells that aren't named, such as most elements' outer s, or in no orbital, as between the atoms.", "These states are calculated without spin–orbit coupling, which would split Br 4p and Tl 6p.", "The remaining notes are on the crystal's structure and ground state.", "Without spin–orbit coupling, the gap in r²SCAN+rVV10 of a halide of Tl or Pb is typically about 10% too narrow.", "With spin–orbit coupling a gap in r²SCAN+rVV10 is usually too narrow, so it needn't be nearer the real one than the gap without."], "caution": "The crystal's structure or ground state is in some doubt; see the notes after the results.", "values": {"filled_shells": {"Tl 6s": {"electrons_per_atom": 1.9, "centre_eV": -3.44, "lower_mark_eV": -5.0, "upper_mark_eV": -0.3}, "Tl 6p": {"electrons_per_atom": 0.9, "centre_eV": null, "lower_mark_eV": null, "upper_mark_eV": -0.6}, "B 2p": {"electrons_per_atom": 2.2, "centre_eV": null, "lower_mark_eV": null, "upper_mark_eV": -3.9}, "Br 4p": {"electrons_per_atom": 5.2, "centre_eV": -1.96, "lower_mark_eV": -4.8, "upper_mark_eV": -0.5}}, "shares_within_0.3_eV_of_the_valence_band_top_percent": {"Br 4p": 69, "Tl 6s": 25, "Tl 6p": 5, "the rest": 1}, "shares_within_0.3_eV_of_the_conduction_band_bottom_percent": {"Tl 6p": 72, "Br 4p": 6, "B 2p": 4, "Tl 6s": 4, "the rest": 14}, "shares_of_the_highest_filled_state_percent": {"Br 4p": 74, "Tl 6s": 23, "Tl 6p": 3, "the rest": 1}, "shares_of_the_lowest_empty_state_percent": {"Tl 6p": 74, "B 2p": 5, "Tl 6s": 5, "Br 4p": 3, "the rest": 13}}, "structure": {"cell": {"a": 10.984, "b": 15.825, "c": 7.772}, "sites": [["Tl", "4a", 0, 0.1062, 0], ["Tl", "8b", 0.1704, 0.4023, 0.0181], ["B", "4a", 0, 0.2943, 0.5742], ["Br", "4a", 0, 0.26, 0.3258], ["Br", "4a", 0, 0.4229, 0.595], ["Br", "8b", 0.152, 0.2502, 0.6921], ["Br", "8b", 0.1727, 0.0056, 0.267]], "relaxed_in": "r²SCAN+rVV10", "starting_structure": "a calculated one from the Alexandria database"}, "ground_state": {"method": "r²SCAN+rVV10", "program": "our DFT code", "energy_above_hull_meV_per_atom": 58, "magnetic_order": "none"}, "notes_on_the_results": {"notes": ["Part of Tl 6p lies far down, among the s bands, which pull its lower mark down to −14.0 eV, and can pull its centre too, which comes out at −3.61 eV, so neither is given as a value.", "Part of B 2p lies far down, among the s bands, which pull its lower mark down to −14.7 eV, and can pull its centre too, which comes out at −6.94 eV, so neither is given as a value.", "The remaining notes are on the crystal's structure and ground state.", "The crystal's relaxation moved far from the starting structure.", "The crystal's strongest bonds, judged by their lengths, formed chains before its relaxation, and now form a three-dimensional network."]}, "run_times": {"this_property": ["Our DFT code, r²SCAN+rVV10 single point with density of states (20 atoms, 36 k-points, 252-point k-mesh for the density of states): 83 s on 16 vCPUs (Intel Xeon)."]}}